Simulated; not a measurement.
{"formula": "GdCuO2", "space_group": "P6_3/mmc", "property": "vacancy", "of": {"defect": "O vacancy", "charge": 0}, "method": {"name": "r²SCAN supercell, relaxed in a fixed cell", "program": "dft", "known_error": "In 25 pure metals the vacancy's energy was 0.3 eV from the measured one on average and up to 1.1 eV off, and O's in twelve oxides 0.8 eV and up to 1.9; no alloy or metallic compound was checked, and of magnetic compounds only two oxides, whose O vacancies were 0.3 and 0.9 eV too high."}, "notes": ["It is in an antiferromagnetic supercell of 128 atoms that repeats every 13.4 Å.", "In the compound the chemical potential of O is at most its element's, and wherever it is lower, the vacancy costs less by as much.", "Only the neutral defect was calculated, though in a crystal with a gap a charged one may cost less.", "The remaining notes are on the crystal's structure and ground state.", "r²SCAN binds monovalent Cu in oxides too weakly against divalent Cu and the metal, by about 0.1 eV for each Cu atom in our test against measurement. So it makes Cu₂O unstable against CuO and Cu, though the real one is stable.", "The gap in r²SCAN is typically 20 to 30% too narrow, by our tests.", "r²SCAN can choose the wrong magnetic order, or give one to a crystal that really has none."], "values": {"formation_energy_with_its_atom_put_in_its_element_eV": 5.43, "the_same_with_no_atom_moved_eV": 5.88, "element_as": "O₂ molecules", "change_of_net_moment_muB": 0.0}, "structure": {"cell": {"a": 3.612, "c": 11.329}, "sites": [["Gd", "2a", 0, 0, 0], ["Cu", "2c", "1/3", "2/3", 0.25], ["O", "4f", "1/3", "2/3", 0.0908]], "relaxed_in": "r²SCAN", "starting_structure": "a calculated one from the Open Quantum Materials Database"}, "ground_state": {"method": "r²SCAN", "program": "dft", "energy_above_hull_meV_per_atom": 21, "magnetic_order": "antiferromagnetic"}, "notes_on_the_results": {"notes": ["Relaxing moves the nearest atom, Cu, by 0.32 Å inwards.", "The crystal's gap in r²SCAN is 2.96 eV, and the vacancy leaves 2.0 electrons in it, about 0.7 eV above the valence band. Further filled levels lie up to about 0.1 eV above the valence band.", "A learned potential (PET-OMat) gave DFT its first guess, and found no other low minimum by pushing the atoms around this vacancy. From the undistorted crystal, DFT reached the same energy."]}, "run_times": {"this_property": ["The learned potential PET-OMat, relaxations of a supercell with a vacancy (127 atoms, 1 defect position): 66 s on 16 vCPUs (Intel Xeon).", "r²SCAN relaxation in a fixed cell, 3 runs (4 k-points, spin-polarised): from 3.6 min (127 atoms, 5 steps) to 5.4 min (127 atoms, 7 steps) on 16 vCPUs (AMD EPYC), summing to 13 min.", "r²SCAN single point, 3 runs (spin-polarised): from 28 s (32 atoms, 32 k-points) to 4.5 min (127 atoms, 2×2×2 k-mesh) on 16 vCPUs (AMD EPYC), summing to 7.7 min.", "r²SCAN single point (32 atoms, 16 k-points, spin-polarised): 46 s on 4 vCPUs (AMD EPYC).", "Together these used 5.9 vCPU-hours.", "Its runs, timed or not, include those on the perfect crystal, but not any shared ones behind its element's energy."]}}